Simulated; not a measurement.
{"subject": "A step of wet etching: the Si–Ge bond of Si(OSiH₃)₂(GeH₃)–GeH₃, attacked in water by water, with 3 further water molecules", "context": "The cluster is a free molecule that stands for one site of SiGe under its native oxide, with no lattice to hold it. The etchant is met in rinses and every aqueous bath. Clusters and etchants are crossed systematically, so this needn't be a workable etch, and one step's rate isn't a film's etch rate.", "cluster_smiles": "[SiH3]O[Si:1]([GeH3])(O[SiH3])[GeH3:2]", "etchant_smiles": "[OH2:3]", "numbered_atoms": "1 is the centre, 2 leaves it, and 3 or an atom like it attacks. Protons on N, O, S and halogens are free to move, so the names are of the starting forms.", "total_charge": 0, "method": {"search": "A learned potential (OrbMol-v2), with a correction for the solvent that we fitted to DFT, searched at random for the complexes, intermediates and saddles, with protons passing directly or by way of the other molecules. It kept only paths on which the named etchant breaks the named bond, though a water may bind the centre too, and which leave the cluster's other bonds whole. So an attack by another of the molecules, on another bond or on a capping group may be faster. Most of that search ran on a quicker network that we taught to copy the potential, which then refined the lowest. All structures are closed shells, so no path by way of radicals, or of the solid's own electrons and holes, was searched.", "structures_and_vibrations": "B3LYP-D4 in PySCF, in a C-PCM continuum of water with SMD's radii (but at least 2 Å for metals), then converged the lowest candidates, followed each saddle downhill to both its ends by relaxations in short steps, and gave the vibrations, by differences of its forces. Its basis is def2-SVP on H to F, and def2-TZVP on heavier atoms without the main groups' f functions, with diffuse functions on N, chalcogens and halogens. Every structure, vibration and energy here is from DFT or beyond. ", "energies": "Final energies are single points by PySCF, in the def2-TZVPD basis with density fitting, in SMD's continuum of water at 25 °C, with SMD18's radii for Br and I and at least 2 Å for each metal. Elements past Kr have def2's scalar-relativistic core potentials, and there is no other relativity, no spin–orbit coupling and no counterpoise correction. The second continuum is C-PCM, with 1.2 times the van der Waals radii (1.32 Å for H, and at least 2.4 Å for metals) and no surface tensions. The values in a vacuum are on the same structures. There most ions with two or more negative charges don't bind their last electrons, which only the basis holds in. CCSD(T) is a composite estimate of its basis limit in a vacuum, with ωB97M-V's solvation energy added: Hartree–Fock in quadruple zeta, MP2's correlation extrapolated from triple and quadruple zeta (both by PySCF), and Psi4's DLPNO-CCSD(T) less its local MP2 in triple zeta, with its normal cut-offs, but for a tight one on pairs and looser ones on triples. The bases are jun-cc-pV(n+d)Z for H, B to F and Al to Cl, cc-pwCVnZ for the d block, and aug-cc-pwCVnZ less its highest diffuse shell for the heavier p block, with core potentials from Cu on. The d block's outer cores and the heavier p block's d shells are correlated, and other cores are frozen. On 14 small reactions of ours, the local approximation was 0.014 eV (0.6% of their mean size) from canonical CCSD(T) on average, and at most 0.04 eV (3%), and bound every complex a little too weakly.", "charges_and_bond_orders": "Charges, Wiberg's bond orders (both in intrinsic atomic orbitals) and frontier levels are ωB97M-V's in SMD. Atoms are numbered by their lines in that point's own structure, and angles are in degrees.", "free_energies": "A free energy adds to each method's energy the zero-point and thermal terms of a rigid rotor and harmonic oscillator, with Grimme's free-rotor entropy for soft modes, at 1 mol/L. Each state is the lowest arrangement that was found for it, with no symmetry number or entropy of conformers, so values are for one bond. Changes of conformer and of hydrogen bonds, the moves of protons away from an intermediate's centre or within the reactants' and products' complexes, and a metal's uptake of water are all taken to be fast.", "barriers_and_rates": "The barrier is the largest rise in free energy along the path, from the separate reactants, their complex, or any intermediate that is reached before that rise's top. B3LYP-D4, with estimated thermal terms, judges which minima off the path are so reached. But where such a minimum seemed deep enough to raise the barrier, and its way in lay within about 30 kJ/mol of that top, ωB97M-V at 25 °C settles it for all methods. Every method's barrier is along the path that is lowest by ωB97M-V, which needn't be its own lowest. Rates are Eyring's, with no tunnelling or recrossing. The continuum is that of pure water at 25 °C at every temperature, which is a rough stand-in for a hot or concentrated bath, and its own entropy is counted in the energy. Bringing molecules together costs a gas's entropy here, so a barrier from the separate reactants probably grows too fast with temperature, by roughly 15 kJ/mol in 100 K, and these rates give no reliable activation energy."}, "known_errors": "These calculations missed their check against measurements, in every method. On 31 measured rates of molecules in water, ωB97M-V's barriers are 13 kJ/mol (17%) off on average, which is over a hundredfold in rate. It orders 49 of 53 clearly different pairs of molecules' rates rightly, but its differences are about as far off as the measured ones are large. Against 19 etch rates of Si, Ge and their compounds, each taken as one site's barrier, it's 27 kJ/mol (30%) off, and orders only 16 of 21 clear pairs rightly, so it doesn't predict selectivities. Its 22 activation energies are 30 kJ/mol (51%) too low on average. No molecule tested an oxidation, fluoride's attack on Si, or any bond of Si or Ge but Si–O, and nothing tested HfO₂, ZrO₂, a low-k film or any III–V compound but AlN. For bonds of Ge, ωB97M-V rightly makes SiGe slower than Si in TMAH, but with a barrier 40 kJ/mol (46%) too high. That of Ge in H₂O₂ is 57 (83%) too high, which wrongly makes it slower than Si there, though it really etches far faster. In our own tests, three new searches in place of the one, with an earlier and less thorough way of following them up, moved 102 barriers by 4 kJ/mol (6%) on average, 13 of them by over 10, and by at most 26. Converging and vibrating the structures again in a triple-zeta basis on every atom moved 21 smaller cases' barriers by 1.2 kJ/mol (1.4%) on average, and by at most 4. The forces leave out the grid's response. Adding it, on a finer grid, moved 34 structures' free energies by 0.3 kJ/mol on average (0.4% of a typical barrier), and by at most 3.", "separate_reactants": {"about": "The zero of every level is the cluster alone at 1 mol/L, and the etchant together with its waters at 13.8 mol/L, which is pure water's 55.3 shared among such clusters, each in the continuum.", "cluster": {"centre": "Si3", "centre's_charge": 1.13, "centre's_neighbours": [{"atoms": "Si3–Ge5", "group": "GeH₃, which leaves", "length_ang": 2.393, "bond_order": 0.92, "charge": 0.18}, {"atoms": "Si3–O2", "group": "O(Si)", "length_ang": 1.647, "bond_order": 0.73, "charge": -1.0, "hydrogen_bonds_accepted": 0, "angle_from_the_leaving_atom": 110}, {"atoms": "Si3–Ge4", "group": "GeH₃", "length_ang": 2.393, "bond_order": 0.92, "charge": 0.18, "angle_from_the_leaving_atom": 115}, {"atoms": "Si3–O6", "group": "O(Si)", "length_ang": 1.648, "bond_order": 0.73, "charge": -1.0, "hydrogen_bonds_accepted": 0, "angle_from_the_leaving_atom": 107}], "highest_filled_eV": -8.925, "lowest_empty_eV": 0.889}, "etchant_with_its_waters": {"molecules": "4 H₂O", "highest_filled_eV": -11.552}}, "mechanism": "direct: no adduct of the new group was found to lie on the path", "lowest_path_found": [{"point": "the reactants' complex", "molecules": "Ge₂Si₃H₁₂O₂ + 4 H₂O", "free_energy_at_25_C_kJ_per_mol": {"ωB97M-V": 25.1, "PBE0-D3(BJ)": 24.2, "r²SCAN-D4": 22.9, "LC-ωPBE-D3(BJ)": 24.9, "ωB97M-V in C-PCM": 36.8}, "energy_without_thermal_terms_by_ωB97M-V_kJ_per_mol": -28.1, "centre": "Si3", "centre's_charge": 1.11, "centre's_neighbours": [{"atoms": "Si3–Ge7", "group": "GeH₃, which leaves", "length_ang": 2.396, "bond_order": 0.92, "charge": 0.18}, {"atoms": "Si3–O2", "group": "O(Si)", "length_ang": 1.654, "bond_order": 0.73, "charge": -0.99, "hydrogen_bonds_accepted": 1, "angle_from_the_leaving_atom": 109}, {"atoms": "Si3–Ge4", "group": "GeH₃", "length_ang": 2.399, "bond_order": 0.92, "charge": 0.17, "angle_from_the_leaving_atom": 113}, {"atoms": "Si3–O5", "group": "O(Si)", "length_ang": 1.655, "bond_order": 0.71, "charge": -1.0, "hydrogen_bonds_accepted": 1, "angle_from_the_leaving_atom": 110}], "imaginary_modes_counted_as_real_per_cm": ["52i"]}, {"point": "saddle 1", "what": "Between the two ends of its descents, Si3–O10 forms, Si3–Ge7 breaks and H29 moves from O10 to O9.", "unstable_mode_per_cm": "279i", "that_mode_mostly_changes": ["O9–H29", "O10–H29"], "free_energy_at_25_C_kJ_per_mol": {"ωB97M-V": 71.8, "PBE0-D3(BJ)": 76.8, "r²SCAN-D4": 69.6, "LC-ωPBE-D3(BJ)": 87.0, "ωB97M-V in C-PCM": 81.0}, "energy_without_thermal_terms_by_ωB97M-V_kJ_per_mol": 30.5, "centre": "Si3", "centre's_charge": 1.49, "centre's_neighbours": [{"atoms": "Si3–Ge7", "group": "GeH₃, which leaves", "length_ang": 3.557, "bond_order": 0.1, "charge": -0.38}, {"atoms": "Si3–O2", "group": "O(Si)", "length_ang": 1.624, "bond_order": 0.76, "charge": -1.0, "hydrogen_bonds_accepted": 0, "angle_from_the_leaving_atom": 80}, {"atoms": "Si3–Ge4", "group": "GeH₃", "length_ang": 2.373, "bond_order": 0.92, "charge": 0.19, "angle_from_the_leaving_atom": 73}, {"atoms": "Si3–O5", "group": "O(Si)", "length_ang": 1.643, "bond_order": 0.72, "charge": -1.0, "hydrogen_bonds_accepted": 1, "angle_from_the_leaving_atom": 81}, {"atoms": "Si3–O10", "group": "OH₂", "length_ang": 1.717, "bond_order": 0.6, "charge": -0.76, "hydrogen_bonds_accepted": 0, "angle_from_the_leaving_atom": 176}], "other_changing_bonds": [{"atoms": "O9–H29", "length_ang": 1.289, "bond_order": 0.34}, {"atoms": "O10–H29", "length_ang": 1.139, "bond_order": 0.48}], "other_imaginary_modes_counted_as_real_per_cm": ["24i"]}, {"point": "intermediate 1", "what": "an intermediate with the bond broken and a new group on the centre", "molecules": "GeSi₃H₁₀O₃ + GeH₃⁻ + H₃O⁺ + 2 H₂O", "free_energy_at_25_C_kJ_per_mol": {"ωB97M-V": 45.9, "PBE0-D3(BJ)": 45.7, "r²SCAN-D4": 37.1, "LC-ωPBE-D3(BJ)": 61.4, "ωB97M-V in C-PCM": 58.9}, "energy_without_thermal_terms_by_ωB97M-V_kJ_per_mol": -0.5, "centre": "Si3", "centre's_charge": 1.54, "centre's_neighbours": [{"atoms": "Si3–Ge7", "group": "GeH₃, which leaves", "length_ang": 4.414, "bond_order": 0, "charge": -0.31}, {"atoms": "Si3–O2", "group": "O(Si)", "length_ang": 1.63, "bond_order": 0.74, "charge": -1.0, "hydrogen_bonds_accepted": 0, "angle_from_the_leaving_atom": 117}, {"atoms": "Si3–Ge4", "group": "GeH₃", "length_ang": 2.372, "bond_order": 0.91, "charge": 0.18, "angle_from_the_leaving_atom": 131}, {"atoms": "Si3–O5", "group": "O(Si)", "length_ang": 1.653, "bond_order": 0.7, "charge": -1.0, "hydrogen_bonds_accepted": 1, "angle_from_the_leaving_atom": 60}, {"atoms": "Si3–O10", "group": "OH", "length_ang": 1.648, "bond_order": 0.75, "charge": -0.87, "hydrogen_bonds_accepted": 1, "angle_from_the_leaving_atom": 50}]}, {"point": "saddle 2", "what": "Between the two ends of its descents, H25 moves from O8 to Ge7.", "unstable_mode_per_cm": "721i", "that_mode_mostly_changes": ["O8–H25", "Ge7–H25"], "free_energy_at_25_C_kJ_per_mol": {"ωB97M-V": 44.7, "PBE0-D3(BJ)": 43.7, "r²SCAN-D4": 32.8, "LC-ωPBE-D3(BJ)": 57.0, "ωB97M-V in C-PCM": 52.3}, "energy_without_thermal_terms_by_ωB97M-V_kJ_per_mol": 3.1, "note": "By ωB97M-V, with the thermal terms, it lies under a neighbouring minimum, and so is no barrier from that side.", "centre": "Si3", "centre's_charge": 1.55, "centre's_neighbours": [{"atoms": "Si3–Ge7", "group": "GeH₃, which leaves", "length_ang": 4.396, "bond_order": 0, "charge": -0.18}, {"atoms": "Si3–O2", "group": "O(Si)", "length_ang": 1.629, "bond_order": 0.74, "charge": -1.01, "hydrogen_bonds_accepted": 0, "angle_from_the_leaving_atom": 116}, {"atoms": "Si3–Ge4", "group": "GeH₃", "length_ang": 2.375, "bond_order": 0.91, "charge": 0.17, "angle_from_the_leaving_atom": 131}, {"atoms": "Si3–O5", "group": "O(Si)", "length_ang": 1.652, "bond_order": 0.7, "charge": -1.0, "hydrogen_bonds_accepted": 1, "angle_from_the_leaving_atom": 58}, {"atoms": "Si3–O10", "group": "OH", "length_ang": 1.647, "bond_order": 0.76, "charge": -0.87, "hydrogen_bonds_accepted": 1, "angle_from_the_leaving_atom": 51}], "other_changing_bonds": [{"atoms": "Ge7–H25", "length_ang": 1.939, "bond_order": 0.45}, {"atoms": "O8–H25", "length_ang": 1.168, "bond_order": 0.46}]}, {"point": "the products' complex", "molecules": "GeSi₃H₁₀O₃ + GeH₄ + 3 H₂O", "free_energy_at_25_C_kJ_per_mol": {"ωB97M-V": -85.7, "PBE0-D3(BJ)": -70.2, "r²SCAN-D4": -83.2, "LC-ωPBE-D3(BJ)": -80.9, "ωB97M-V in C-PCM": -80.7}, "energy_without_thermal_terms_by_ωB97M-V_kJ_per_mol": -126.2, "centre": "Si3", "centre's_charge": 1.57, "centre's_neighbours": [{"atoms": "Si3–Ge7", "group": "GeH₄, which leaves", "length_ang": 4.182, "bond_order": 0, "charge": 0.38}, {"atoms": "Si3–O2", "group": "O(Si)", "length_ang": 1.633, "bond_order": 0.72, "charge": -1.01, "hydrogen_bonds_accepted": 0}, {"atoms": "Si3–Ge4", "group": "GeH₃", "length_ang": 2.378, "bond_order": 0.89, "charge": 0.15}, {"atoms": "Si3–O5", "group": "O(Si)", "length_ang": 1.633, "bond_order": 0.73, "charge": -1.01, "hydrogen_bonds_accepted": 0}, {"atoms": "Si3–O8", "group": "OH", "length_ang": 1.637, "bond_order": 0.76, "charge": -0.91, "hydrogen_bonds_accepted": 1}]}], "barrier": {"at_25_C_kJ_per_mol": {"ωB97M-V": 71.8, "PBE0-D3(BJ)": 76.8, "r²SCAN-D4": 69.6, "LC-ωPBE-D3(BJ)": 87.0, "ωB97M-V in C-PCM": 81.0}, "range_over_the_methods_kJ_per_mol": 17.4, "that_range_as_percent_of_ωB97M-V's_barrier": 24, "by_ωB97M-V_it_runs": "from the separate reactants to saddle 1", "its_parts_by_ωB97M-V_kJ_per_mol": {"energy_in_a_vacuum": 138.3, "the_continuum": -107.7, "zero_point_energy": -5.9, "thermal_enthalpy": -0.2, "minus_T_times_entropy": 47.4}, "the_same_rise_by_the_structures'_B3LYP-D4_kJ_per_mol": 86.6}, "rates": [{"celsius": 25, "barrier_by_ωB97M-V_kJ_per_mol": 71.8, "log10_of_the_rate_per_second_in_pure_water": {"ωB97M-V": 0.2, "PBE0-D3(BJ)": -0.7, "r²SCAN-D4": 0.6, "LC-ωPBE-D3(BJ)": -2.5, "ωB97M-V in C-PCM": -1.4}}, {"celsius": 80, "barrier_by_ωB97M-V_kJ_per_mol": 81.0, "log10_of_the_rate_per_second_in_pure_water": {"ωB97M-V": 0.9, "PBE0-D3(BJ)": 0.1, "r²SCAN-D4": 1.2, "LC-ωPBE-D3(BJ)": -1.4, "ωB97M-V in C-PCM": -0.5}}, {"celsius": 160, "barrier_by_ωB97M-V_kJ_per_mol": 94.4, "log10_of_the_rate_per_second_in_pure_water": {"ωB97M-V": 1.6, "PBE0-D3(BJ)": 1.0, "r²SCAN-D4": 1.8, "LC-ωPBE-D3(BJ)": -0.3, "ωB97M-V in C-PCM": 0.5}}], "net_reaction": {"about": "That bond's reaction with the neutral reagent, between separate molecules in the continuum with no explicit water, each at 1 mol/L but for water, which is pure. Against eight measured equilibria, ωB97M-V's net reactions are 28 kJ/mol (109%) too favourable for the four in which HF replaces a borate's OH, and 6 (47%) off on average for the rest.", "smiles": "O + [SiH3]O[Si]([GeH3])([GeH3])O[SiH3] >> O[Si]([GeH3])(O[SiH3])O[SiH3] + [GeH4]", "free_energy_at_25_C_kJ_per_mol": {"ωB97M-V": -111.1, "PBE0-D3(BJ)": -94.2, "r²SCAN-D4": -108.9, "LC-ωPBE-D3(BJ)": -101.3, "CCSD(T)": -106.2, "ωB97M-V in C-PCM": -114.7}, "energy_without_thermal_terms_by_ωB97M-V_kJ_per_mol": -94.6}, "other_saddles_or_held_points": {"about": "These are the structures' own B3LYP-D4 energies, with no thermal terms, above the reactants' complex. None is on the paths above.", "list": [{"between": ["the reactants' complex", "an intermediate with the bond broken and a new group on the centre"], "is_a_saddle": true, "energy_kJ_per_mol": 70.4, "changing_bonds_ang": ["Si–Ge 3.30"]}, {"between": ["intermediate 1", "an intermediate with the bond broken and a new group on the centre"], "is_a_saddle": true, "energy_kJ_per_mol": 70.5, "changing_bonds_ang": ["O–H 1.14", "O–H 1.29"]}, {"between": ["the reactants' complex", "an adduct"], "is_a_saddle": true, "energy_kJ_per_mol": 71.7, "changing_bonds_ang": ["Si–O 1.83", "O–H 1.49", "O–H 1.22", "O–H 1.20", "O–H 1.04"]}, {"between": ["an adduct", "an adduct"], "is_a_saddle": true, "energy_kJ_per_mol": 72.8, "changing_bonds_ang": ["O–H 1.20", "O–H 1.21"]}, {"between": ["intermediate 1", "an adduct"], "is_a_saddle": true, "energy_kJ_per_mol": 73.2, "changing_bonds_ang": ["Si–Ge 2.95"]}, {"between": ["intermediate 1", "an adduct"], "is_a_saddle": true, "energy_kJ_per_mol": 77.9, "changing_bonds_ang": ["Si–Ge 2.81", "O–H 1.06", "O–H 1.44"]}]}, "starts_in_the_search": 8788, "series": ["Si–GeH₃, with GeH₃ or OSiH₃ on the centre, in which what changes is the number of OSiH₃ groups on the centre", "Si(OSiH₃)₂(GeH₃)–GeH₃ with each etchant"], "structures_ang": {"the separate cluster": ["Si -0.542 -0.735 2.701", "O -0.265 -0.852 1.081", "Si 0.354 -0.154 -0.276", "Ge 0.014 -1.708 -2.064", "Ge 2.636 0.463 0.093", "O -0.474 1.237 -0.580", "Si -1.957 1.909 -0.843", "H -0.827 -2.094 3.216", "H 0.654 -0.180 3.380", "H -1.705 0.151 2.946", "H -1.479 -2.077 -2.194", "H 0.810 -3.005 -1.810", "H 0.483 -1.113 -3.408", "H 2.746 1.487 1.244", "H 3.237 1.099 -1.177", "H 3.487 -0.770 0.461", "H -2.732 1.923 0.420", "H -1.749 3.294 -1.323", "H -2.692 1.125 -1.865"], "the reactants' complex": ["Si 1.793 -1.097 1.912", "O 0.499 -0.284 1.259", "Si -1.028 -0.572 0.693", "Ge -2.012 -2.426 1.855", "O -0.857 -0.976 -0.902", "Si -1.727 -1.367 -2.256", "Ge -2.313 1.439 0.908", "O 1.711 -0.070 -2.118", "O 3.554 1.059 -0.376", "O 0.345 2.343 -1.977", "O 1.377 2.467 0.604", "H 2.665 -0.094 2.557", "H 1.293 -2.068 2.914", "H 2.524 -1.815 0.844", "H -1.174 -3.709 1.676", "H -2.134 -2.125 3.362", "H -3.426 -2.687 1.297", "H -2.653 -0.259 -2.589", "H -0.761 -1.577 -3.355", "H -2.501 -2.606 -2.008", "H -2.105 2.397 -0.281", "H -1.938 2.176 2.210", "H -3.812 1.079 0.974", "H 1.073 -0.551 -1.564", "H 2.415 0.239 -1.499", "H 4.177 1.633 -0.846", "H 2.884 1.670 0.016", "H -0.600 2.141 -1.893", "H 0.778 1.469 -2.136", "H 1.005 1.662 1.005", "H 0.946 2.507 -0.284"], "saddle 1": ["Si 2.503 0.593 1.521", "O 1.261 -0.391 1.050", "Si 0.085 -0.605 -0.048", "Ge 0.447 -2.120 -1.838", "O -0.642 0.824 -0.403", "Si -0.797 1.925 -1.642", "Ge 2.603 0.820 -2.117", "O -3.160 -2.321 -0.220", "O -1.578 -0.460 3.137", "O -1.073 -1.385 0.951", "O -1.216 2.019 2.271", "H 2.616 0.441 2.991", "H 3.771 0.168 0.888", "H 2.206 2.004 1.191", "H 0.167 -1.449 -3.191", "H -0.502 -3.336 -1.690", "H 1.896 -2.630 -1.797", "H -0.752 1.248 -2.954", "H 0.247 2.967 -1.543", "H -2.128 2.548 -1.447", "H 2.364 1.233 -3.649", "H 3.443 2.140 -1.762", "H 3.899 -0.074 -2.427", "H -3.033 -3.244 -0.496", "H -3.949 -2.333 0.346", "H -0.899 -0.698 3.789", "H -1.476 0.523 2.964", "H -1.913 -1.775 0.519", "H -1.302 -0.992 1.996", "H -2.004 2.585 2.275", "H -1.085 1.774 1.334"], "intermediate 1": ["Si 0.869 -2.033 -3.401", "O 1.013 -0.819 -2.294", "Si 0.390 0.139 -1.133", "Ge 0.465 2.432 -1.736", "O 1.287 -0.144 0.226", "Si 2.456 -1.251 0.667", "Ge -1.408 -1.873 2.360", "O -1.660 1.303 2.557", "O -2.804 1.704 0.280", "O -1.180 -0.257 -0.830", "O 0.815 1.899 2.144", "H 1.040 -1.466 -4.759", "H -0.466 -2.666 -3.284", "H 1.928 -3.034 -3.137", "H 0.033 3.310 -0.547", "H 1.899 2.818 -2.146", "H -0.481 2.699 -2.922", "H 2.665 -1.095 2.121", "H 2.004 -2.621 0.341", "H 3.709 -0.951 -0.065", "H -2.295 -3.068 2.919", "H 0.000 -2.582 2.567", "H -1.550 -2.308 0.818", "H -0.685 1.593 2.423", "H -1.626 0.250 2.595", "H -2.565 2.560 -0.109", "H -2.145 1.522 1.679", "H -1.367 -1.028 -0.245", "H -2.297 1.036 -0.237", "H 1.061 1.202 1.499", "H 0.896 2.732 1.651"], "saddle 2": ["Si 0.208 -1.547 -3.940", "O 0.057 -1.104 -2.361", "Si -0.076 -0.029 -1.145", "Ge -0.035 2.225 -1.893", "O 1.185 -0.333 -0.122", "Si 2.393 -1.479 -0.013", "Ge -0.709 -1.729 2.859", "O -0.745 1.371 2.996", "O -2.556 1.840 1.138", "O -1.483 -0.275 -0.325", "O 1.494 1.855 1.691", "H -0.981 -2.337 -4.332", "H 1.431 -2.370 -4.085", "H 0.311 -0.335 -4.788", "H 1.204 2.447 -2.781", "H -1.297 2.543 -2.716", "H 0.035 3.183 -0.691", "H 3.103 -1.230 1.258", "H 1.807 -2.837 -0.032", "H 3.319 -1.318 -1.158", "H -1.430 -2.721 3.853", "H 0.666 -2.490 2.704", "H -1.385 -2.259 1.515", "H 0.117 1.619 2.530", "H -0.733 0.203 3.019", "H -2.305 1.094 0.548", "H -1.480 1.600 2.342", "H -1.519 -1.011 0.324", "H -3.470 1.661 1.408", "H 1.412 2.651 1.142", "H 1.464 1.112 1.053"], "the products' complex": ["Si 2.307 -1.570 -1.344", "O 1.474 -0.404 -0.538", "Si 1.155 0.526 0.766", "Ge 3.134 0.837 2.047", "O 0.579 1.961 0.238", "Si 0.530 3.096 -0.956", "Ge -1.481 -0.339 -2.365", "O -0.005 -0.204 1.661", "O -1.102 -2.619 0.804", "O -2.425 0.794 1.943", "O -3.593 -1.439 0.882", "H 3.705 -1.614 -0.850", "H 1.662 -2.885 -1.122", "H 2.293 -1.243 -2.787", "H 3.672 -0.509 2.574", "H 2.864 1.752 3.259", "H 4.240 1.489 1.191", "H 1.007 4.384 -0.400", "H -0.867 3.244 -1.424", "H 1.398 2.687 -2.085", "H -2.768 -0.367 -3.210", "H -1.783 0.275 -0.992", "H -0.417 0.508 -3.084", "H -0.899 0.237 1.798", "H -0.958 -1.776 -2.194", "H -0.846 -2.737 -0.124", "H -2.946 0.029 1.588", "H -0.618 -1.812 1.092", "H -2.702 0.888 2.868", "H -3.872 -1.256 -0.028", "H -2.740 -1.932 0.792"]}, "run_times": ["search by a learned potential (OrbMol-v2) plus a model of solvation (31 atoms): 825 s on 32 vCPUs (AMD EPYC).", "convergence of saddles, with the descents to their ends, by B3LYP-D4 in C-PCM water, in PySCF, 8 runs (31 atoms): 680 to 1,565 s each on 16 vCPUs (AMD EPYC, Intel Xeon).", "relaxation of the lowest candidates by B3LYP-D4 in C-PCM water, in PySCF, 3 runs (31 atoms): 792 to 1,008 s each on 16 vCPUs (AMD EPYC, Intel Xeon).", "vibrations by B3LYP-D4 in C-PCM water, in PySCF, 5 runs (31 atoms): 895 to 1,173 s each on 32 vCPUs (AMD EPYC, Intel Xeon).", "def2-TZVPD single points in PySCF, in four functionals in SMD water, and in ωB97M-V also in C-PCM and a vacuum, 11 runs (31 atoms): 580 to 1,099 s each on 8 vCPUs (AMD EPYC, Intel Xeon).", "search by a learned potential (OrbMol-v2) plus a model of solvation, 3 runs (12 to 19 atoms): 132 to 287 s each on 16 vCPUs (AMD EPYC).", "relaxation of the lowest candidates by B3LYP-D4 in C-PCM water, in PySCF, 2 runs (17 to 19 atoms): 258 to 553 s each on 8 vCPUs (AMD EPYC).", "vibrations by B3LYP-D4 in C-PCM water, in PySCF, 2 runs (17 to 19 atoms): 325 to 465 s each on 16 vCPUs (AMD EPYC, Intel Xeon).", "relaxation of the lowest candidates by B3LYP-D4 in C-PCM water, in PySCF, 3 runs (3 to 12 atoms): 17 to 133 s each on 4 vCPUs (AMD EPYC).", "vibrations by B3LYP-D4 in C-PCM water, in PySCF, 3 runs (3 to 12 atoms): 7 to 235 s each on 4 vCPUs (AMD EPYC, Intel Xeon).", "search by a learned potential (OrbMol-v2) plus a model of solvation, 2 runs (3 to 5 atoms): 10 to 15 s each on 4 vCPUs (AMD EPYC).", "def2-TZVPD single points in PySCF, in four functionals in SMD water, and in ωB97M-V also in C-PCM and a vacuum, 5 runs (3 to 19 atoms): 18 to 429 s each on 4 vCPUs (AMD EPYC)."]}